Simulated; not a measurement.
{"formula": "Ta4VMo", "space_group": "P4/mmm", "property": "magnetic ground state among collinear orders", "method": {"name": "r²SCAN", "program": "dft", "known_error": "On metals of V to Ni other than oxides and halides in our tests, it told rightly whether a magnet has a net moment or is an antiferromagnet in 82 of 96, made strong magnets' net moments 14% too large on average, and gave moments to 13 of 22 that have no magnetic order. Its competing phases and elements may have used any of our builds. Put on one zero, their energies agreed within 0.13 meV per atom in nine of ten, but about one magnetic run in fifty ended in another state."}, "notes": ["The moments are spins alone, and a site's is that within a sphere whose radius is about 0.4 of its atom's shortest bond.", "A label such as Ta1 counts that element's sites, in the structure's order.", "The values with spin–orbit coupling rest on a further run, with no atom moved and the spins started along c. All the others leave it out.", "Plain r²SCAN's moments in the antiferromagnetic metals that we tested were about right where the measured ones are large, but 1 to 2 μB too high where those are about 2 μB or less. Plain r²SCAN also gives moments, small or large, to many metals that have no magnetic order."], "caution": "Some of these results are doubtful; see the notes after them.", "structure": {"cell": {"a": 3.238, "c": 9.7}, "sites": [["Ta", "2g", 0, 0, 0.3377], ["Ta", "2h", 0.5, 0.5, 0.1568], ["V", "1a", 0, 0, 0], ["Mo", "1d", 0.5, 0.5, 0.5]], "relaxed_in": "r²SCAN", "starting_structure": "a calculated one from the Alexandria database"}, "values": {"magnetic_order": "antiferromagnetic", "kind_of_order_is_decided_in_this_method": true, "net_moment_μB_per_formula_unit": 0.0, "site_moments_μB": {"Ta1": [0.05, -0.05], "V": [1.28, -1.28]}, "with_spin_orbit": {"sizes_of_spin_moments_μB": {"V": 1.26}}, "without_it_on_the_same_k_points": {"sizes_of_spin_moments_μB": {"V": 1.25}}, "list_of_orders": [{"order": "the ground state's order (spins opposed in all of the V–V pairs at 3.22 Å and none at 9.73 Å)", "energy_meV_per_magnetic_atom": -53}, {"order": "spins opposed in half of the V–V pairs at 3.22 Å and all at 9.73 Å (0.7 μB on V)", "energy_meV_per_magnetic_atom": -11.0}, {"order": "no moments", "energy_meV_per_magnetic_atom": 0}, {"order": "parallel spins (1.0 μB on V)", "energy_meV_per_magnetic_atom": 6.9}]}, "ground_state": {"method": "r²SCAN", "program": "dft", "energy_above_hull_meV_per_atom": 41}, "notes_on_the_results": {"notes": ["By their coarse meshes of k-points, the list's energies can be several meV off.", "Spins are opposed in all of the V–V pairs at 3.24 Å and in none at 4.58 Å. The spins form alternating (110) layers, 2.3 Å apart.", "This is the lowest state found from 13 collinear starts. The list's distances and energies, per V, are from rougher runs with fewer k-points, on the structure relaxed from parallel spins. With the two compared states relaxed and with the full k-points, this state lies 64 meV per V below the state without moments. The list leaves out further states, from +9.5 up."]}}